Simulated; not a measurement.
{"formula": "Zr3N", "space_group": "Cmme", "property": "surface energy and work function", "of": {"face": "(1 0 0)", "termination": "Zr3N, with Zr3N at 2.28 Å beneath it as cut"}, "method": {"name": "r²SCAN on a slab", "program": "dft", "known_error": "In our r²SCAN tests, work functions were 0.2 eV too low on average and up to 0.7 (37 faces of 16 crystals), and five elements' mean surface energies within 21% of measurement; compounds' are untested."}, "notes": ["The surface stress is rough: in our test on one face of a metal, it went from 0.8 to 1.9 N/m with the mesh and the thickness.", "The cut breaks 37.9 Zr–Zr (3.12 to 3.35 Å) and 6.3 Zr–N (2.28 Å) bonds per nm², for the two new faces together.", "The slab is bare and stoichiometric. A learned potential (PET-OMat) chose its cut and starting positions, from which r²SCAN relaxed it. A reconstruction may have been missed, and no other thickness was tried."], "values": {"surface_energy_J_per_m2": 1.65, "work_function_eV": 3.48, "tensile_surface_stress_averaged_over_directions_N_per_m": 2.5, "outer_atoms_move_out_from_slab_middle_A": {"Zr": -0.09, "N": 0.08}}, "structure": {"cell": {"a": 4.568, "b": 13.799, "c": 9.167}, "sites": [["Zr", "4g", 0, 0.25, 0.1162], ["Zr", "4g", 0, 0.25, 0.6334], ["Zr", "8m", 0, 0.0801, 0.38], ["Zr", "8m", 0, 0.0871, 0.8775], ["N", "8m", 0, 0.0823, 0.6248]], "relaxed_in": "r²SCAN", "starting_structure": "a calculated one from the Alexandria database", "slab": {"atoms": 80, "thickness_A": 11.4, "surface_cell": {"a": 9.17, "b": 13.8, "gamma": 90.0}}}, "ground_state": {"method": "r²SCAN", "program": "dft", "energy_above_hull_meV_per_atom": 62, "magnetic_order": "none"}, "run_times": {"this_property": ["The learned potential PET-OMat, first guess at the structure, which DFT may not use (16 atoms): 7 s on 4 vCPUs (AMD EPYC).", "The learned potential PET-OMat, screening and relaxations of candidate slabs, 3 runs (at most 112 atoms): from 27 s (1 face) to 3.9 min (15 faces) on 16 vCPUs (AMD EPYC), summing to 5.2 min.", "r²SCAN relaxation in a fixed cell, 3 runs (cell with vacuum): from 46 s (32 atoms, 64 k-points, 5 steps) to 73 s (32 atoms, 32 k-points, 6 steps) on 16 vCPUs (Intel Xeon), summing to 3.1 min.", "r²SCAN single point, 6 runs: from 22 s (16 atoms, 720 k-points) to 2.3 min (16 atoms, 696 k-points) on 16 vCPUs, summing to 7.6 min.", "Together these used 4.3 vCPU-hours.", "These runs were for 3 cuts of its faces together."]}}